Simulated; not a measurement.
{"formula": "Mg14VZn", "space_group": "P-6m2", "property": "magnetic ground state among collinear orders", "method": {"name": "r²SCAN", "program": "dft", "known_error": "On metals of V to Ni other than oxides and halides in our tests, it told rightly whether a magnet has a net moment or is an antiferromagnet in 82 of 96, made strong magnets' net moments 14% too large on average, and gave moments to 13 of 22 that have no magnetic order. Its competing phases and elements may have used any of our builds. Put on one zero, their energies agreed within 0.13 meV per atom in nine of ten, but about one magnetic run in fifty ended in another state."}, "notes": ["The moments are spins alone, and a site's is that within a sphere whose radius is about 0.4 of its atom's shortest bond.", "Plain r²SCAN's moments in the antiferromagnetic metals that we tested were about right where the measured ones are large, but 1 to 2 μB too high where those are about 2 μB or less. Plain r²SCAN also gives moments, small or large, to many metals that have no magnetic order."], "caution": "Some of these results are doubtful; see the notes after them.", "values": {"magnetic_order": "antiferromagnetic", "kind_of_order_is_decided_in_this_method": true, "net_moment_μB_per_formula_unit": 0.0, "site_moments_μB": {"V": [3.07, -3.07]}, "list_of_orders": [{"order": "the ground state's order (spins opposed in 2/3 of the V–V pairs at 6.28 Å and all at 10.00 Å)", "energy_meV_per_magnetic_atom": -162}, {"order": "spins opposed in 2/3 of the V–V pairs at 6.28 Å and none at 10.00 Å", "energy_meV_per_magnetic_atom": -126}, {"order": "parallel spins", "energy_meV_per_magnetic_atom": 0}, {"order": "spins opposed in none of the V–V pairs at 6.28 Å and all at 10.00 Å", "energy_meV_per_magnetic_atom": 16.8}]}, "structure": {"cell": {"a": 6.273, "c": 10.006}, "sites": [["Mg", "2g", 0, 0, 0.2487], ["Mg", "3j", 0.8322, 0.1678, 0], ["Mg", "3k", 0.8343, 0.1657, 0.5], ["Mg", "6n", 0.4954, 0.5046, 0.2512], ["V", "1c", "1/3", "2/3", 0], ["Zn", "1d", "1/3", "2/3", 0.5]], "relaxed_in": "r²SCAN", "starting_structure": "a calculated one from the Alexandria database"}, "ground_state": {"method": "r²SCAN", "program": "dft", "energy_above_hull_meV_per_atom": 56}, "notes_on_the_results": {"notes": ["By their coarse meshes of k-points, the list's energies can be several meV off.", "Spins are opposed in 2/3 of the V–V pairs at 6.27 Å. The spins form alternating (101) layers, 4.8 Å apart. With its spins parallel, the net moment is 3.94 μB per formula unit, which counts the spin outside the spheres too.", "This is the lowest state found from four collinear starts. The list's distances and energies, per V, are from rougher runs with fewer k-points, on the structure relaxed from parallel spins. With the two compared states relaxed and with the full k-points, this state lies 171 meV per V below parallel spins.", "By our own fit to the orders' energies, the V–V pairs at 6.28 Å favour opposed spins, yet this order has 1/3 of them parallel. So a non-collinear order, which this search leaves out, is likely to be lower.", "In its magnetic order, a distortion strains the crystal by up to 0.2% and shifts atoms by up to 0.02 Å, which is averaged out in the structure that is given."]}}